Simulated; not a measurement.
{"formula": "CoPt2", "space_group": "Cmcm", "property": "magnetocrystalline anisotropy and orbital moments", "method": {"name": "r²SCAN with spin–orbit coupling, by second variation with a local stand-in for r²SCAN's exchange–correlation kernel in the spins' response", "program": "dft", "known_error": "On 20 ferromagnetic metals in our tests, given their measured structures and orders, it had the measured easy direction for 15 and the anisotropy constant within a factor of two for 10, but another order can reverse its sign."}, "notes": ["These values belong to the calculated collinear order, which may well not be the real one, and another order would have others.", "Orbital moments are means over a site's atoms, within atomic spheres, in second variation, and positive where parallel to the atom's spin.", "The anisotropy field is 2K/M, the magnetic hardness is √(K/μ₀M²), and the bound on the energy product is for a coercivity as large as that field.", "The finest k-mesh has 15,552 points, with 59 empty bands and a smearing of 0.1 eV.", "The anisotropy is for 0 K, and includes the dipolar energy. We haven't tested the orbital moments against measurements.", "An element's sites are numbered as they come in the structure.", "The remaining notes are on the crystal's structure and ground state.", "r²SCAN puts the magnetic metals Cr, Fe and Co too low in energy beside many of their compounds, so one that has been made can seem unstable, most of all where that element is among its competing phases.", "A non-collinear magnetic order, of which none was calculated, may be lower.", "r²SCAN can give a metal moments that are too large, or that the real one lacks, and can choose the wrong order."], "caution": "Some of these results are doubtful; see the notes after them.", "values": {"anisotropy_constant_MJ_per_m3": 5.43, "anisotropy_energy_meV_per_magnetic_atom": 1.4, "easy_axis": "a", "hard_axis": "b", "direction_is_clear_of_the_k_point_error": true, "anisotropy_field_T": 18, "magnetic_hardness_parameter": 3.37, "bound_on_the_energy_product_kJ_per_m3": 120, "spin_magnetisation_T": 0.78, "orbital_moments_μB": {"spins along a": {"Co": 0.084, "Pt1": 0.057, "Pt2": 0.065}, "spins along c": {"Co": 0.047, "Pt1": 0.07, "Pt2": 0.066}}}, "structure": {"cell": {"a": 3.816, "b": 11.426, "c": 3.909}, "sites": [["Co", "4c", 0, 0.0809, 0.25], ["Pt", "4c", 0, 0.4207, 0.25], ["Pt", "4c", 0, 0.7446, 0.25]], "relaxed_in": "r²SCAN", "starting_structure": "a calculated one from the Alexandria database"}, "ground_state": {"method": "r²SCAN", "program": "dft", "energy_above_hull_meV_per_atom": 29, "magnetic_order": "ferromagnetic", "kind_of_order_is_decided_in_this_method": false}, "notes_on_the_results": {"notes": ["Spin–orbit coupling is added to the collinear state by second variation. In r²SCAN the spin moments within atomic spheres are Co 2.26, Pt1 0.37, Pt2 0.35 μB. The magnetic atoms are taken to be those of Co.", "The easiest direction is a. Spins along c cost 1.44 meV per magnetic atom more, and along b, the hardest, 1.51. The barrier between the first two is K = 5.43 MJ/m³, to within about 0.07 from the k-points and their smearing.", "In meV per magnetic atom, the energy along c less that along a is made of +1.45 from spin–orbit coupling in second variation and −0.01 from the dipolar fields of every atom's moment (without a sample's shape). Half the change in each element's spin–orbit energy is Co +0.20, Pt +0.89. That splits what two elements cause together equally between them, and would add up to the first part if second order were exact.", "The DFT code's own check of how the spins respond is poor here, so second variation may be far off a self-consistent result.", "The remaining notes are on the crystal's structure and ground state.", "The crystal lies 29 meV per atom above another structure of this formula, one from Alexandria in space group I4/mmm.", "The magnetic order is undecided, since the lowest states are too close to rank with confidence.", "Spin–orbit coupling takes the ground state's density of states at the Fermi level from 0.71 to 0.92 per eV per atom. So large a change may come from a sharp peak, and is then unreliable."]}, "run_times": {"this_property": ["r²SCAN single point with force-theorem magnetic anisotropy (6 atoms, 576 k-points, spin-polarised): 2.1 min on 4 vCPUs (AMD EPYC).", "r²SCAN single point with force-theorem magnetic anisotropy, 2 runs (6 atoms, 576 k-points, spin-polarised): 96 s (4,608-point k-mesh for the non-self-consistent bands) and 3.1 min (15,552-point k-mesh for the non-self-consistent bands) on 16 vCPUs (AMD EPYC).", "pymatgen, Ewald sums of magnetic dipoles: 1 s on 4 vCPUs (AMD EPYC).", "Together these used 84 vCPU-minutes."]}}